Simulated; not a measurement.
{"what": "The passage of one Sc atom through monolayer 1H-WS₂ with no defect.", "series": ["Metals through monolayer 1H-WS₂ with no defect (the metal changes)", "Sc through openings in monolayer 1H-WS₂ (the opening changes)", "Sc through sheets with no defect (the sheet changes)"], "method": "Plane-wave PAW DFT in our DFT code, with a smooth cutoff about 330 eV, Gaussian smearing of 0.01 eV, a dipole correction and a search for lower electronic states at each minimum and top. Structures, and every value that names no other method, are from r²SCAN+rVV10 on Γ alone, at its own lattice constant. The values of HSE06+rVV10, rev-vdW-DF2, RPBE are single points at those structures, and not their own minima or saddles. HSE06's rVV10 has our DFT code's own fitted damping. RPBE has no dispersion. Each value under energies includes the change that r²SCAN+rVV10 gave on a Γ-centred 3×3 k-mesh. The periodic cell is neutral, with one guest, and the sheet free-standing, with no substrate, metal film or field. Energies are static, with no zero-point or thermal terms, and with collinear spin and no spin–orbit coupling.", "search": "The learned potential PET-MAD-S 1.6 proposed the structures: it dropped the atom on up to ten spots of each face (or of one, where they're alike) and put it at 16 random places in the sheet, all within 2.4 Å of the cell's middle, and relaxed 9 ways through, of which 2 had their minima relaxed in DFT. The minima and tops given here were then relaxed in r²SCAN+rVV10, with every atom free and the cell fixed, the tops by a climbing elastic band. The atom was also dropped on any of the usual sites that those lacked in r²SCAN+rVV10 itself. The path is the lowest over all those hops, which may be joined through copies by symmetry. Hops that looked far lower than the highest weren't climbed. No path was tried on which the atom stays behind in place of one of the sheet's, so a lower route may exist. The landings and the path were chosen on the coarser k-mesh. In choosing the deepest minimum, one more within 0.15 eV of the lowest was also compared on the finer one.", "lab_check": "The barriers are unchecked, as we found no measured one for a metal's passage through a known opening. Against related measurements, mostly on supported sheets or bulk crystals, r²SCAN+rVV10 missed two of our marks. Taking a top under the free atom's energy plus 0.3 eV as passable, it gave 4 of 5 reported outcomes (3 of them inferred with DFT's help), but not the only one that was blocked, Au at bilayer silica. For K on graphene it gave a binding 46% (0.46 eV) stronger, and a height just over 7% lower, than those on graphite, against marks of 25% and 7%. It met our marks on 6 bond lengths in graphene's holes (1.2% off on average; 4 are EXAFS fits of N-doped carbon powders) and on adatoms' sites and magnetism (5 of 6 right, but not Co's site).", "known_errors": "The search can miss a lower path or minimum. A second one, with other random starts and twice the effort, moved 5 of 58 random cases' barriers by over 0.1 eV: one down by 0.4 eV (53%), and four up by 8 to 14%. Another learned potential led DFT to a barrier over 0.1 eV lower in 2 of 27 (by 4 to 5%), and to such a deeper minimum in 1 of 28 (by 7% of its binding). Cells about twice as large moved 10 barriers by 0.05 eV on average (1.5% of their mean, but 45% of the smallest), and their binding energies by up to 7%, though the cases that depend most on the k-mesh weren't among them. In 4 cases VASP, on the same structures, differed by up to 0.02 eV in the barrier (at most 8%) and up to 0.13 eV in the binding energy (29% of that one).", "definitions": "A minimum counts if the guest has pulled none of the sheet's atoms from its place, or else only where no other was found. A landing is the lowest such one that an atom dropped from that side relaxed into, which can lie within the sheet, or at which the proposed paths stopped at over 2.1 Å from the middle on that side, if the way from there has the same top. A barrier is the path's top over that landing, so it leaves out the energy to get away again afterwards. The binding energy is the free atom's and the empty sheet's, less that of the deepest minimum that counts, which needn't lie on the path. A height is over the sheet's middle plane, as that lies about the atom. The solid metal is hcp Sc.", "empty_sheet": {"cell": "W27S54", "unstrained_lattice_constant_A": 3.17, "faces_are_alike": true, "widest_straight_channel_radius_to_the_nuclei_A": 1.83, "cell_moment_muB": {"r²SCAN+rVV10": 0.0, "HSE06+rVV10": 0.0, "rev-vdW-DF2": 0.0, "RPBE": 0.0}, "highest_filled_and_lowest_empty_level_from_the_upper_vacuum_eV": {"r²SCAN+rVV10": [-5.95, -3.98], "HSE06+rVV10": [-6.19, -3.83]}}, "free_atom_moment_muB": {"r²SCAN+rVV10": 1.0, "HSE06+rVV10": 1.0, "rev-vdW-DF2": 1.0, "RPBE": 1.0}, "outcome": "In r²SCAN+rVV10 the cell's moment is 3 μB at the upper landing and 1 at the top, so the barrier assumes that the spin changes freely on the way.", "energies": {"barrier_from_above_eV": {"r²SCAN+rVV10": 3.88, "HSE06+rVV10": 3.46, "rev-vdW-DF2": 3.99, "RPBE": 4.36}, "binding_energy_eV": {"r²SCAN+rVV10": 1.87, "HSE06+rVV10": 1.43, "rev-vdW-DF2": 1.81, "RPBE": 1.18}, "top_over_the_free_atom_eV": {"r²SCAN+rVV10": 2.01, "HSE06+rVV10": 2.03, "rev-vdW-DF2": 2.18, "RPBE": 3.17}, "deepest_minimum_over_the_solid_metal_eV": {"r²SCAN+rVV10": 2.33}, "top_over_the_solid_metal_eV": {"r²SCAN+rVV10": 6.21}}, "agreement": {"barrier_from_above": "The 4 functionals span 0.90 eV (23% of r²SCAN+rVV10's value), and agree on the sign.", "binding_energy": "The 4 functionals span 0.69 eV (37% of r²SCAN+rVV10's value), and agree on the sign.", "top_over_the_free_atom": "The 4 functionals span 1.16 eV (58% of r²SCAN+rVV10's value), and agree on the sign."}, "rates": {"about": "log₁₀ of the passages a second of an atom at the upper landing, by Arrhenius's law with an assumed, and not calculated, attempt frequency of 10¹³ per second. It leaves out getting away on the far side, and the atom's leaving by easier ways.", "at_100_C": {"r²SCAN+rVV10": -39.4, "HSE06+rVV10": -33.7, "rev-vdW-DF2": -40.9, "RPBE": -45.9, "spread_in_decades": 12.2}, "at_400_C": {"r²SCAN+rVV10": -16.0, "HSE06+rVV10": -12.9, "rev-vdW-DF2": -16.9, "RPBE": -19.6, "spread_in_decades": 6.7}}, "landing_from_above": {"height_A": 3.32, "nearest_neighbours_A": {"S": [2.54, 2.54, 2.54], "W": [3.33]}, "guest_hirshfeld_moment_muB": 1.55, "guest_bader_charge_e": 1.03, "largest_move_of_a_sheet_atom_A": 0.04, "cell_moment_muB": {"r²SCAN+rVV10": 3.0, "HSE06+rVV10": 3.0, "rev-vdW-DF2": 3.0, "RPBE": 3.0}, "highest_filled_and_lowest_empty_level_from_the_upper_vacuum_eV": {"r²SCAN+rVV10": [-3.8, -3.6], "HSE06+rVV10": [-3.82, -3.45]}}, "top_of_the_path": {"height_A": 0.47, "nearest_neighbours_A": {"S": [2.28, 2.38, 2.65, 2.65], "W": [2.43, 2.82, 2.82, 3.35, 3.35]}, "guest_hirshfeld_moment_muB": 0.23, "guest_bader_charge_e": 1.5, "sheet_bonds_opened": ["S–W from 2.41 to 4.60 Å", "S–W from 2.41 to 3.92 Å"], "sheet_bonds_made": ["S–W from 3.98 to 2.47 Å", "S–W from 3.98 to 2.49 Å"], "largest_move_of_a_sheet_atom_A": 1.64, "cell_moment_muB": {"r²SCAN+rVV10": 1.0, "HSE06+rVV10": 1.0, "rev-vdW-DF2": 1.0, "RPBE": 1.0}, "highest_filled_and_lowest_empty_level_from_the_upper_vacuum_eV": {"r²SCAN+rVV10": [-5.51, -4.49], "HSE06+rVV10": [-5.86, -4.29]}, "energy_of_bending_the_sheet_alone_eV": 8.75}, "path": {"about": "From above to below, in r²SCAN+rVV10, without the finer mesh. Energies count from the landing from above, and the images' include the smearing's entropy.", "steps": [{"minimum_eV": 0.0, "height_A": 3.32, "nearest_neighbours_A": {"S": [2.54, 2.54, 2.54], "W": [3.33]}}, {"hop": "not climbed, as it looked far lower than the highest"}, {"minimum_eV": 0.11, "height_A": 2.8, "nearest_neighbours_A": {"S": [2.31, 2.32, 2.33], "W": [3.31, 3.33, 3.36]}}, {"hop": "climbed", "top_eV": 3.79, "images_height_A": [2.8, 3.5, 2.87, 1.77, 0.47, -0.47, -1.47, -2.51, -3.32], "images_eV": [0.11, 0.38, 0.19, 2.22, 3.79, 3.79, 2.34, 0.46, 0.0], "images_cell_moment_muB": [1.0, 3.0, 1.0, 1.0, 1.0, 1.0, 1.0, 1.0, 3.0], "its_dips_relaxed": [{"minimum_eV": 0.19, "height_A": 2.87, "nearest_neighbours_A": {"S": [2.34, 2.44, 2.44], "W": [2.97]}}]}, {"minimum_eV": 0.0, "height_A": -3.32, "nearest_neighbours_A": {"S": [2.54, 2.54, 2.54], "W": [3.33]}}], "higher_paths_tops_eV": [5.83]}, "structures": {"about": "Cartesian positions in Å, from r²SCAN+rVV10, of the guest and of 24 of the sheet's atoms about its way.", "cell": [[14.265, 8.236, 0.0], [-14.265, 8.236, 0.0], [0.0, 0.0, 17.0]], "empty": ["W 4.76 -0.92 0.00", "W 3.17 1.83 0.00", "W 0.00 1.83 0.00", "S 1.59 0.92 1.56", "S 1.59 0.92 -1.56", "S 0.00 3.66 1.56", "S 0.00 3.66 -1.56", "S -1.58 -4.58 1.56", "S -1.59 -4.58 -1.56", "W 0.00 -3.66 0.00", "S 1.58 -4.58 1.56", "S 1.58 -4.58 -1.56", "W -1.58 -0.92 0.00", "S 0.00 -1.83 1.56", "S 0.00 -1.83 -1.56", "W 3.17 -3.66 0.00", "W 1.59 -0.92 0.00", "S 3.17 -1.83 1.56", "S 3.17 -1.83 -1.56", "S -3.17 -1.83 1.56", "S -3.17 -1.83 -1.56", "W -3.17 1.83 0.00", "S -1.58 0.92 1.56", "S -1.58 0.92 -1.56"], "landing_from_above": ["Sc 1.58 -0.92 3.34", "W 4.76 -0.90 0.00", "W 3.18 1.83 0.00", "W -0.01 1.83 0.00", "S 1.59 0.93 1.60", "S 1.58 0.91 -1.55", "S -0.01 3.66 1.56", "S 0.00 3.66 -1.56", "S -1.59 -4.58 1.56", "S -1.58 -4.58 -1.57", "W 0.01 -3.67 0.00", "S 1.58 -4.58 1.58", "S 1.59 -4.58 -1.57", "W -1.59 -0.90 0.00", "S -0.02 -1.84 1.59", "S 0.01 -1.83 -1.55", "W 3.16 -3.67 0.00", "W 1.59 -0.91 0.01", "S 3.18 -1.84 1.60", "S 3.16 -1.83 -1.55", "S -3.18 -1.83 1.56", "S -3.17 -1.83 -1.57", "W -3.17 1.83 0.00", "S -1.59 0.92 1.57", "S -1.59 0.92 -1.57"], "top_of_the_path": ["Sc 0.98 -1.27 0.56", "W 5.17 -1.19 -0.06", "W 3.14 2.33 -0.07", "W -0.06 1.87 0.03", "S 1.65 1.10 1.56", "S 1.57 1.08 -1.58", "S 0.00 3.72 1.57", "S -0.02 3.68 -1.56", "S -1.76 -4.72 1.63", "S -1.67 -4.63 -1.53", "W -0.15 -3.81 0.13", "S 1.57 -4.62 1.62", "S 1.51 -4.56 -1.48", "W -1.79 -0.97 0.13", "S -0.54 -2.14 2.01", "S -0.19 -1.94 -1.40", "W 3.18 -3.74 0.03", "W 3.01 -0.09 -0.08", "S 3.36 -1.87 1.56", "S 3.31 -1.92 -1.58", "S -3.38 -1.91 1.63", "S -3.25 -1.88 -1.53", "W -3.18 1.80 0.03", "S -1.63 0.92 1.62", "S -1.61 0.84 -1.48"]}, "run_times": ["relaxation with r²SCAN+rVV10 in our DFT code (3 atoms): 5 s on 8 vCPUs (AMD EPYC).", "starting structures, relaxed by the learned potential PET-MAD-S 1.6 (81 atoms): 47 s on 4 vCPUs (AMD EPYC).", "r²SCAN+rVV10 relaxations in our DFT code, with searches for lower electronic states, 8 runs (81 to 82 atoms): 54 to 359 s each on 16 vCPUs (AMD EPYC).", "a search for resting places and paths, by the learned potential PET-MAD-S 1.6 (82 atoms): 1,405 s on 8 vCPUs (AMD EPYC).", "r²SCAN+rVV10 climbing elastic band in our DFT code, with a search for lower electronic states at its top, 2 runs (82 atoms): 1,010 to 1,560 s each on 16 vCPUs (AMD EPYC).", "single points in our DFT code, with searches for lower electronic states, by r²SCAN+rVV10, rev-vdW-DF2, RPBE, 5 runs (1 to 82 atoms): 48 to 397 s each on 16 vCPUs (AMD EPYC, Intel Xeon, Intel Xeon 6975P-C).", "HSE06+rVV10 single point in our DFT code, started from r²SCAN+rVV10's, with searches for lower electronic states, 4 runs (1 to 82 atoms): 12 to 22 s each on one H200.", "single points in our DFT code, with searches for lower electronic states, by r²SCAN+rVV10 (81 atoms): 86 s on 16 vCPUs (AMD EPYC).", "r²SCAN+rVV10 relaxation of the solid metal in our DFT code (2 atoms): 35 s on 8 vCPUs (AMD EPYC)."]}